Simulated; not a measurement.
{"formula": "Ba4BiAs2", "space_group": "I-42d", "property": "orbital make-up of the electronic states", "method": {"name": "r²SCAN+rVV10, with Löwdin's projections of the states", "program": "our DFT code", "known_error": "In our tests on 61 crystals, our DFT code and VASP agreed within 0.05 eV on a centre and 1 point on a share nine times in ten, but another choice of orbitals often changes a share by 10 to 60% of itself, and typically moves a centre by 0.1 eV, or by 0.3 for an early metal's d and 0.7 for a metal's p."}, "notes": ["Our DFT code projects the states on free atoms' orbitals, made orthogonal by Löwdin's method, and our own script averages over energy, so counts and shares are approximate.", "A shell's centre is the mean energy of the middle 80% of its filled states, over all its element's atoms, and its marks are the means around their 10% and 90% points. Its count includes its share of the bonds, so a formally empty shell has one too.", "Energies are from the Fermi level, and states are counted down to −17 eV. A shell may have gaps between its marks, so its centre is a mean and needn't be a level. Weight in a distant band can pull a mark far out, and the centre too.", "Densities of states are of both spins, and are converged to about 5%, except beside narrow peaks and in dips. Those at the Fermi level are averaged over about 0.1 eV, so beside a steep edge they take in its tail.", "The rest of the states lies in shells that aren't named, such as most elements' outer s, or in no orbital, as between the atoms. Most metals' empty p shells aren't projected on, so their neighbours' counts and shares take in part of that weight.", "The empty d shell of Ba is projected on for the shares, and not for the counts.", "The d shell of Ba is wide enough to take in part of the neighbours' states, so its weight at the Fermi level can be too high.", "These states are calculated without spin–orbit coupling, which would split Ba 5p and Bi 6p."], "caution": "The crystal's structure or ground state is in some doubt; see the notes after the results.", "structure": {"cell": {"a": 10.161, "c": 10.115}, "sites": [["Ba", "16e", 0.0745, 0.1726, 0.3127], ["Bi", "4a", 0, 0, 0], ["As", "8d", 0.3735, 0.25, 0.125]], "relaxed_in": "r²SCAN+rVV10", "starting_structure": "a calculated one from the Alexandria database"}, "values": {"filled_shells": {"Ba 5p": {"electrons_per_atom": 6.0, "centre_eV": -13.07, "lower_mark_eV": -13.5, "upper_mark_eV": -12.7}, "Bi 6s": {"electrons_per_atom": 1.8, "centre_eV": -9.4, "lower_mark_eV": -10.3, "upper_mark_eV": -9.2}, "Bi 6p": {"electrons_per_atom": 4.7, "centre_eV": -0.79, "lower_mark_eV": -1.9, "upper_mark_eV": -0.1}, "As 4s": {"electrons_per_atom": 1.8, "centre_eV": -8.8, "lower_mark_eV": -9.5, "upper_mark_eV": -8.7}, "As 4p": {"electrons_per_atom": 4.8, "centre_eV": -0.78, "lower_mark_eV": -1.6, "upper_mark_eV": -0.2}}, "states_at_the_fermi_level_per_eV_per_atom": 1.09, "mean_states_per_eV_per_atom_in_ranges_from_the_fermi_level": {"−1.5 to 0 eV": 1.37, "−0.3 to 0 eV": 1.37, "0 to 0.3 eV": 0.46, "0 to 1.5 eV": 0.096}, "shares_at_the_fermi_level_percent": {"As 4p": 44, "Bi 6p": 33, "Ba 5d": 19, "the rest": 4}, "states_at_the_fermi_level_per_eV_per_atom_of_its_element": {"Ba 5d": 0.36, "Bi 6s": 0.009, "Bi 6p": 2.49, "As 4s": 0.01, "As 4p": 1.66}}, "ground_state": {"method": "r²SCAN+rVV10", "program": "our DFT code", "energy_above_hull_meV_per_atom": 58, "magnetic_order": "none"}, "notes_on_the_results": {"notes": ["Within 1.5 eV of the Fermi level the density of states, per eV and atom and averaged over about 0.1 eV, is highest (2.06) at −0.80 eV. It stays above half of that from −1.08 to +0.03 eV. Unaveraged, it is under 0.002, as in a gap or a very light band, from about +0.43 to +1.58 eV.", "The remaining notes are on the crystal's structure and ground state.", "Spin–orbit coupling takes the ground state's density of states at the Fermi level from 1.09 to 0.83 per eV per atom. So large a change may come from a sharp peak, and is then unreliable."]}, "run_times": {"this_property": ["Our DFT code, r²SCAN+rVV10 single point with density of states, 2 runs (14 atoms, 5×5×5 k-mesh, 9×9×9 k-mesh for the density of states): 70 s to 1.8 min each on 16 vCPUs (AMD EPYC).", "Of these, the runs added for the analysis of the shells (methods run: r²SCAN+rVV10) used 19 vCPU-minutes.", "Of these, the runs added for the analysis of the Fermi level (methods run: r²SCAN+rVV10) used 29 vCPU-minutes.", "A calculation may also rest on runs that weren't added for it."]}}